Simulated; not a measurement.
{"formula": "PrMnGe", "space_group": "P4/nmm", "property": "magnetic moments under pressure", "method": {"name": "r²SCAN, from cells of slightly less and more volume with the shape and atoms relaxed, at 0 K", "program": "our DFT code", "known_error": "In our tests of r²SCAN on three strongly magnetic metals, the net moment's fall with pressure was within 12% of the measured one in two of them, but three times too small in YFe₂, and in 29 crystals whose d ln m/d ln V was 1 or more, another meta-GGA found no magnetic order in half, and typically differed by a factor of two in the rest; none of those tests used our PAW files with 4f in the core."}, "notes": ["r²SCAN can give V, Cr or Mn moments that are too large, or that the real metal lacks, and may then make it far too soft. In one test, on ten metals in which a third or more of the atoms were of those elements and had at least 1 μB, three bulk moduli were 24 to 43% below the measured ones, and the rest within 18%.", "The remaining notes are on the crystal's structure and ground state.", "Pr is calculated as trivalent, with its 4f electrons held in the core, so their moment and levels are left out. Its PAW file is pslibrary's, regenerated with an added f projector that was set by agreement with VASP.", "r²SCAN can give a metal moments that are too large, or that the real one lacks, and can choose the wrong order.", "r²SCAN's large moments on Mn made several metals' volumes over 5% too large in our tests."], "structure": {"origin_choice": 2, "cell": {"a": 4.203, "c": 7.51}, "sites": [["Pr", "2c", 0.25, 0.25, 0.3491], ["Mn", "2a", 0.75, 0.25, 0], ["Ge", "2c", 0.25, 0.25, 0.787]], "relaxed_in": "r²SCAN", "starting_structure": "a calculated one from the Materials Project"}, "values": {"log_moment_slope_with_log_volume": 0.41, "hydrostatic_bulk_modulus_GPa": 73.7}, "ground_state": {"method": "r²SCAN", "program": "our DFT code", "energy_above_hull_meV_per_atom": 0, "magnetic_order_without_4f_moments": "antiferromagnetic"}, "notes_on_the_results": {"notes": ["With 2% less and more volume (steps of 0.02 in ln V), and the shape and atoms relaxed, in the same magnetic order, the pressure changes by +1.53 and −1.41 GPa, which is a bulk modulus of 73.7 GPa. Each 1% of volume changes a by 0.33% and c by 0.34%.", "The integral of the spin density's size, which is 1.61 μB per atom, changes by −0.85% when squeezed and by +0.81% when stretched, so d ln m/d ln V is 0.41."]}, "run_times": {"this_property": ["Our DFT code, r²SCAN relaxation in a fixed cell, 5 runs (6 atoms, 648 k-points, spin-polarised): from 17 s (1 step) to 36 s (4 steps) on 16 vCPUs (AMD EPYC), summing to 1.9 min."]}}